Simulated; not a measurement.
{"formula": "Cs2LaBiS4", "space_group": "P2/m", "property": "orbital make-up of the electronic states", "method": {"name": "r²SCAN+rVV10, with Löwdin's projections of the states", "program": "our DFT code", "known_error": "In our tests on 61 crystals, our DFT code and VASP agreed within 0.05 eV on a centre and 1 point on a share nine times in ten, but another choice of orbitals often changes a share by 10 to 60% of itself, and typically moves a centre by 0.1 eV, or by 0.3 for an early metal's d and 0.7 for a metal's p."}, "notes": ["Our DFT code projects the states on free atoms' orbitals, made orthogonal by Löwdin's method, and our own script averages over energy, so counts and shares are approximate.", "A shell's centre is the mean energy of the middle 80% of its filled states, over all its element's atoms, and its marks are the means around their 10% and 90% points. Its count includes its share of the bonds, so a formally empty shell has one too.", "Energies are from the valence-band top, and states are counted down to −12 eV, or −17 for Cs 5p, La 5d, Bi 6s, Bi 6p and S 3p. A shell may have gaps between its marks, so its centre is a mean and needn't be a level. Weight in a distant band can pull a mark far out, and the centre too.", "The shares of the highest filled and the lowest empty state are means over any states that are degenerate with them. Those within 0.3 eV can differ, since a flatter band nearby can outweigh that state.", "The rest of the states lies in shells that aren't named, such as most elements' outer s, or in no orbital, as between the atoms. Most metals' empty p shells aren't projected on, so their neighbours' counts and shares take in part of that weight.", "The empty d shell of Cs isn't projected on, so the other atoms' shares take in part of that weight.", "The d shell of La is wide enough to take in part of the neighbours' states, so its weight in the filled states can be too high.", "The f shell of La is empty in the free atom, so its count is mixed in from other states, and its weight in the filled states depends much on the projection.", "r²SCAN puts the empty f levels of La too low, so their share of the lowest empty states can be too high.", "These states are calculated without spin–orbit coupling, which would split Bi 6p and Cs 5p.", "The remaining notes are on the crystal's structure and ground state.", "Without spin–orbit coupling, the gap in r²SCAN+rVV10 of a compound of Pb, Bi or Po can be far wider than the real one, as it is in PbTe and Bi₂Te₃.", "With spin–orbit coupling a gap in r²SCAN+rVV10 is usually too narrow, so it needn't be nearer the real one than the gap without."], "values": {"filled_shells": {"Cs 5p": {"electrons_per_atom": 6.0, "centre_eV": -8.06, "lower_mark_eV": -8.6, "upper_mark_eV": -7.7}, "La 5d": {"electrons_per_atom": 1.7, "centre_eV": null, "lower_mark_eV": null, "upper_mark_eV": -0.8}, "La 4f": {"electrons_per_atom": 0.2, "centre_eV": -0.92, "lower_mark_eV": -4.3, "upper_mark_eV": -0.4}, "Bi 6s": {"electrons_per_atom": 2.0, "centre_eV": -9.54, "lower_mark_eV": -12.5, "upper_mark_eV": -2.7}, "Bi 6p": {"electrons_per_atom": 2.1, "centre_eV": null, "lower_mark_eV": null, "upper_mark_eV": -2.2}, "S 3p": {"electrons_per_atom": 4.9, "centre_eV": -1.42, "lower_mark_eV": -3.3, "upper_mark_eV": -0.6}}, "shares_within_0.3_eV_of_the_valence_band_top_percent": {"S 3p": 79, "Bi 6s": 12, "La 5d": 4, "La 4f": 1, "the rest": 3}, "shares_within_0.3_eV_of_the_conduction_band_bottom_percent": {"Bi 6p": 59, "S 3p": 17, "La 4f": 3, "La 5d": 1, "the rest": 19}, "shares_of_the_highest_filled_state_percent": {"S 3p": 82, "Bi 6s": 12, "La 4f": 2, "the rest": 3}, "shares_of_the_lowest_empty_state_percent": {"Bi 6p": 59, "S 3p": 15, "La 4f": 4, "the rest": 21}}, "structure": {"cell": {"a": 7.328, "b": 4.237, "c": 8.399, "beta": 106.92}, "sites": [["Cs", "1a", 0, 0, 0], ["Cs", "1e", 0.5, 0.5, 0], ["La", "1f", 0, 0.5, 0.5], ["Bi", "1g", 0.5, 0, 0.5], ["S", "2m", 0.2342, 0, 0.6907], ["S", "2n", 0.2734, 0.5, 0.3093]], "relaxed_in": "r²SCAN+rVV10", "starting_structure": "a calculated one from the Alexandria database"}, "ground_state": {"method": "r²SCAN+rVV10", "program": "our DFT code", "energy_above_hull_meV_per_atom": 0, "magnetic_order": "none"}, "notes_on_the_results": {"notes": ["Part of La 5d lies far down, among the s bands, which pull its lower mark down to −11.4 eV, and can pull its centre too, which comes out at −2.98 eV, so neither is given as a value.", "Part of Bi 6p lies far down, among the s bands, which pull its lower mark down to −10.9 eV, and can pull its centre too, which comes out at −3.62 eV, so neither is given as a value.", "The highest energy at which Cs 5p holds most of the states is −7.62 eV, and the next band begins 3.95 eV above that."]}, "run_times": {"this_property": ["Our DFT code, r²SCAN+rVV10 single point with density of states (8 atoms, 72 k-points, 728-point k-mesh for the density of states): 17 s on 16 vCPUs (AMD EPYC)."]}}